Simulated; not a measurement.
{"formula": "Ag2Sc2PuS6", "space_group": "C2/m", "property": "refractive index and optical absorption", "method": {"name": "r²SCAN by independent particles, moved to HSE06's gap, without excitons, local fields, phonons or spin–orbit coupling", "program": "dft", "known_error": "We have no test on magnets, and in our tests on 54 other crystals with direct gaps over 1.2 eV, it missed the refractive index measured below the gap by 3% on average."}, "notes": ["Spin–orbit coupling, which is left out, splits a partly filled f shell, and may change the gap and this spectrum markedly.", "The onsets share the error of HSE06's gap. We have no test on such magnets, and in our tests on four magnetic dioxides of actinides HSE06 missed the measured gap by 0.3 eV on average.", "The remaining notes are on the crystal's structure and ground state.", "A partly filled 5f shell has several states in r²SCAN, and a calculation can end in one that is up to 0.1 eV per atom above the lowest, with another gap and another ranking of the magnetic orders.", "r²SCAN puts the filled 5f levels of plutonium too high and the empty ones too low, so the real gap may be much wider than r²SCAN's.", "r²SCAN can choose the wrong magnetic order, or give one to a crystal that really has none."], "caution": "Some of these results are doubtful; see the notes after them.", "structure": {"cell": {"a": 6.603, "b": 11.611, "c": 6.456, "beta": 100.5}, "sites": [["Ag", "4g", 0, 0.1282, 0], ["Sc", "4h", 0, 0.3344, 0.5], ["Pu", "2c", 0, 0, 0.5], ["S", "4i", 0.3027, 0, 0.2754], ["S", "8j", 0.2084, 0.1744, 0.7213]], "relaxed_in": "r²SCAN", "starting_structure": "a calculated one from the Alexandria database"}, "values": {"refractive_index_at_long_wavelengths": 2.7, "electronic_permittivity": 7.28, "refractive_index_at_589_nm": 3.07, "refractive_index_at_589_nm_by_polarisation": {"nearly perpendicular to the ab plane": 2.87, "at 44° from a": 3.15, "at 44° from b": 3.18}, "birefringence_at_long_wavelengths": 0.185, "birefringence_at_589_nm": 0.309, "abbe_number": null, "onset_of_direct_absorption_at_1_per_μm_eV": 1.69, "onset_above_band_gap_eV": 0.2, "onset_of_direct_absorption_at_10_per_μm_eV": 2.72, "direct_absorption_at_589_nm_per_μm": 6.2, "efficiency_of_an_ideal_solar_cell_0.5_μm_thick_by_direct_absorption_percent": 25.8}, "ground_state": {"method": "r²SCAN", "program": "dft", "energy_above_hull_meV_per_atom": 29, "magnetic_order": "antiferromagnetic", "kind_of_order_is_decided_in_this_method": false}, "notes_on_the_results": {"notes": ["Every transition is moved up by 0.85 eV, which makes the least direct gap 1.56 eV, as in HSE06. The band gap in HSE06 is 1.50 eV, and without phonons nothing is absorbed between the two.", "The transition across r²SCAN's least direct gap is forbidden or nearly so: its Kane energy 2|p|²/m is under 0.01 eV. No transition at that point up to 3.0 eV higher has a mean Kane energy of 1 eV.", "Some polarisation reaches 1 per μm at 1.65 eV, and at 1.73 eV all of them do, a spread of 0.09 eV. The first polarisation lies at 32° from a and the last at 12° from c, 72° apart.", "Up to 9 eV, the mean ε₂, smoothed by 0.1 eV, has peaks of 7.1 at 4.4 eV and 7.4 at 6.0 eV.", "Light of 589 nm lies above the direct gap, so the index there is the real part of a complex one, which we haven't tested and which can change fast with the wavelength. The mean index rises by 0.0250 from 656 to 486 nm, for an Abbe number of 82.6, which doesn't count, since the crystal absorbs at or near those wavelengths.", "Sunlight (AM1.5G) offers 29.1 mA/cm² above the band gap of 1.50 eV, of which a film 500 nm thick on a mirror, with no reflection at its front, absorbs 23.5 by direct transitions. With only the radiative loss of a perfect absorber with that gap, a film's efficiency would be 25.8%. That is as uncertain as the absorption near the edge.", "The shift exceeds the gap that it corrects, so the strength of the absorption near the edge is uncertain. Where that absorption is strong, the index is uncertain too, even at long wavelengths. In a magnet one shift for all transitions is crude, and those within an ion's own shell, which colour many such crystals, are missing. Its magnetic order, with its orbitals, has less symmetry than the given structure, and so adds to any difference between polarisations. Domains, or warmth, would average that part out. With Pu, spin–orbit coupling could lower the edge by anything from almost nothing to about 1.2 eV, and no value from this spectrum is corrected for that. If p, d or f levels of Pu form a band edge, spin–orbit coupling mixes them, which can brighten a weak or forbidden transition, though not one that parity forbids, and can shrink the spread between polarisations. r²SCAN misplaces the f levels of Pu, so the transitions from or to them are unreliable.", "The remaining notes are on the crystal's structure and ground state.", "The ground state's moments on plutonium are the spins alone, without the orbital moments that spin–orbit coupling brings. The real moments on plutonium, and their order, may be quite different, or they may vanish.", "The magnetic order is undecided, since the lowest states are too close to rank with confidence.", "In its magnetic order, a distortion strains the crystal by up to 0.3% and shifts atoms by up to 0.01 Å, which is averaged out in the structure that is given."]}, "run_times": {"this_property": ["HSE06 single point with band energies, 2 runs (22 atoms, 18 k-points, bands at 9 k-points, spin-polarised): 43 min to 1.8 h each on 16 vCPUs (Intel Xeon).", "PBEsol+U single point, 2 runs (22 atoms, 8 k-points, spin-polarised): 28 s to 6.2 min each on 4 vCPUs (Intel Xeon).", "PBEsol+U search for the lowest filling of the orbitals (22 atoms, 8 k-points, spin-polarised, light settings): 7.6 min on 4 vCPUs (Intel Xeon).", "r²SCAN single point with independent-particle optics, 2 runs (22 atoms, 96 k-points, spin-polarised): 13 min (1 k-point for the optics, 76 empty bands) and 67 min (135 empty bands, k·p interpolation between the k-points) on 16 vCPUs (Intel Xeon).", "Together these used 63 vCPU-hours."]}}